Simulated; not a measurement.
{"formula": "Tl2CaBr8", "space_group": "C2/m", "property": "effective masses", "method": {"name": "r²SCAN+rVV10 without spin–orbit coupling or phonons, as the bare bands' conductivity masses, averaged over each edge's carriers at 300 K", "program": "The DFT code and BoltzTraP2 26.3.1", "known_error": "In our tests against HSE06 with spin–orbit coupling, r²SCAN's mean masses were 8% off for the electrons of 12 semiconductors and 13% off for the holes of nine, which were mostly too light."}, "notes": ["A carrier's mass is the harmonic mean over directions.", "The distance to the next band is the least at one k-point, among the states within 0.1 eV of the edge.", "Spin–orbit coupling on its heavy atoms can change the masses markedly.", "The remaining notes are on the crystal's structure and ground state.", "The gap of a halide in r²SCAN+rVV10 is typically 25 to 35% too narrow, by our tests.", "With spin–orbit coupling a gap in r²SCAN+rVV10 is usually too narrow, so it needn't be nearer the real one than the gap without."], "caution": "The crystal's structure or ground state is in some doubt; see the notes after the results.", "structure": {"cell": {"a": 14.201, "b": 7.987, "c": 6.711, "beta": 95.79}, "sites": [["Tl", "4i", 0.1881, 0, 0.6303], ["Ca", "2a", 0, 0, 0], ["Br", "4i", 0.1827, 0, 0.2371], ["Br", "4i", 0.3624, 0, 0.7518], ["Br", "8j", 0.0833, 0.2447, 0.7495]], "relaxed_in": "r²SCAN+rVV10", "starting_structure": "a calculated one from the Alexandria database"}, "values": {"electron_mass_mₑ": 0.42, "electron_masses_by_direction_mₑ": {"at 2° from the normal to the bc plane": 0.28, "along b": 0.45, "at 2° from c": 0.77}, "electron_density_of_states_mass_mₑ": 0.43, "effective_density_of_conduction_states_at_300_K_per_cm3": 7.1e+18, "conduction_bottom_at": "Γ", "distance_to_the_next_conduction_band_eV": 0.42, "hole_mass_mₑ": 1.9, "hole_masses_by_direction_mₑ": {"along b": 0.88, "at 4° from [10−1]": 3.7, "at 28° from the normal to the ab plane": 6.5}, "hole_density_of_states_mass_mₑ": 3.5, "effective_density_of_valence_states_at_300_K_per_cm3": 1.6e+20, "valence_top_at": "Γ", "distance_to_the_next_valence_band_eV": 0.01}, "ground_state": {"method": "r²SCAN+rVV10", "program": "dft", "energy_above_hull_meV_per_atom": 49, "magnetic_order": "none"}, "notes_on_the_results": {"notes": ["The remaining notes are on the crystal's structure and ground state.", "The crystal's relaxation moved far from the starting structure.", "Another structure of this formula, one from Alexandria in space group C2/c, lies 10 meV per atom below the crystal."]}, "run_times": {"this_property": ["r²SCAN+rVV10 single point with band energies, 6 runs (11 atoms, 30 k-points): from 6 s (bands at 46 k-points) to 37 s (bands at 258 k-points) on 16 vCPUs (Intel Xeon), summing to 2.0 min.", "r²SCAN+rVV10 single point with band energies (11 atoms, 30 k-points, bands at 1 k-point): 15 s on 4 vCPUs (Intel Xeon).", "BoltzTraP2, band interpolation and Boltzmann transport (11 atoms, 7 bands, 708 irreducible k-points): 25 s on 4 vCPUs (AMD EPYC).", "Together these used 35 vCPU-minutes."]}}